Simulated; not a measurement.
{"formula": "Ti3PdC", "space_group": "Cmcm", "property": "relaxed structure and formation energy", "method": {"name": "r²SCAN", "program": "dft", "known_error": "On alloys and other crystals with few anions or none in our tests, it missed measured formation enthalpies by 0.05 eV per atom and volumes by 1.5% on average. Its competing phases and elements may have used any of our builds. Put on one zero, their energies agreed within 0.13 meV per atom in nine of ten, but about one magnetic run in fifty ended in another state."}, "notes": ["A learned potential took the relaxation's first steps, and DFT finished it. No distortion of lower symmetry was looked for, except any that an order of spins or orbitals brings, so the crystal may be unstable against one.", "The hull is built from a list of measured and predicted phases of these elements, in the same method. Most of those were relaxed by a learned potential and then loosely by DFT, which in a few left the potential's cell as it was.", "In our tests the cohesive energies of 22 transition metals missed by 0.4 eV per atom on average, and a compound carries its elements' errors in proportion.", "The states at the Fermi level are averaged over about 0.1 eV.", "A label such as Ti1 counts that element's sites, in the structure's order.", "Our list of phases has no other structure of this formula, so none was compared."], "structure": {"cell": {"a": 3.05, "b": 11.146, "c": 8.324}, "sites": [["Ti", "4c", 0, 0.0493, 0.25], ["Ti", "8f", 0, 0.3773, 0.0557], ["Pd", "4c", 0, 0.7465, 0.25], ["C", "4a", 0, 0, 0]], "relaxed_in": "r²SCAN", "before_relaxation": {"source": "a calculated one from the Alexandria database", "space_group": "Cmcm", "cell": {"a": 3.066, "b": 11.217, "c": 8.341}, "sites": [["Ti", "4c", 0, 0.0478, 0.25], ["Ti", "8f", 0, 0.3776, 0.0544], ["Pd", "4c", 0, 0.7464, 0.25], ["C", "4a", 0, 0, 0]]}}, "values": {"formation_energy_eV_per_atom": -0.685, "energy_above_hull_meV_per_atom": 13, "cohesive_energy_eV_per_atom": 5.84, "band_gap_eV": 0.0, "states_at_fermi_level_per_eV_per_atom": 0.58, "unenhanced_sommerfeld_coefficient_mJ_per_K2_per_mol_of_atoms": 1.37, "density_g_per_cm3": 6.15, "volume_Å3_per_atom": 14.15, "magnetic_order": "none", "dimensions_of_bonding": 3, "is_polar": false, "nearest_neighbours_Å": {"Ti–C": 2.1, "Ti–Pd": 2.66}, "neighbours": {"Ti1": "2 C at 2.15 Å (150° apart), 2 Pd at 2.68 Å and 10 Ti (4 at 2.94, 2 at 3.05 and 4 at 3.08 Å)", "Ti2": "2 C at 2.10 Å (93° apart), 3 Pd (2 at 2.66 and 1 at 2.89 Å) and 10 Ti at 2.89 to 3.35 Å", "Pd": "8 Ti (4 at 2.66, 2 at 2.68 and 2 at 2.89 Å) and 2 Pd at 3.05 Å", "C": "6 Ti (4 at 2.10 and 2 at 2.15 Å) [CTi₆ octahedron, angles 87 to 93°]"}, "lowest_mixture_of_other_formulas": [{"formula": "Ti3C2", "space_group": "Fddd", "share_of_atoms": 0.5, "formation_energy_eV_per_atom": -0.903, "structure_is_from": "Alexandria"}, {"formula": "Ti2Pd", "space_group": "I4/mmm", "share_of_atoms": 0.375, "formation_energy_eV_per_atom": -0.453, "structure_is_from": "the Materials Project"}, {"formula": "Ti2Pd3", "space_group": "Cmcm", "share_of_atoms": 0.125, "formation_energy_eV_per_atom": -0.616, "structure_is_from": "the Materials Project"}], "energy_above_that_mixture_meV_per_atom": 13}, "notes_on_the_results": {"notes": ["The formation energy is relative to ω-Ti (lower in r²SCAN than its usual form), fcc Pd (ferromagnetic in r²SCAN, unlike the real metal; the moments lower that metal by about 10 meV per Pd atom) and graphite.", "No lower state came from starting with parallel or opposed spins."]}, "run_times": {"relaxation_and_ground_state": ["The learned potential PET-MAD, first guess at the structure, which DFT may not use (10 atoms): 19 s on 4 vCPUs (AMD EPYC).", "r²SCAN single point, 9 runs (10 atoms): from 11 s (288 k-points, light settings) to 36 s (288 k-points, spin-polarised, light settings) on 4 vCPUs (AMD EPYC), summing to 3.6 min.", "r²SCAN single point, 3 runs (spin-polarised, light settings): from 13 s (10 atoms, 288 k-points) to 21 s (20 atoms, 144 k-points) on 16 vCPUs (AMD EPYC), summing to 54 s.", "r²SCAN relaxation (10 atoms, 288 k-points, 6 steps): 12 s on 16 vCPUs (AMD EPYC).", "r²SCAN single point with band energies (10 atoms, 432 k-points, bands at 286 k-points): 12 s on 16 vCPUs (AMD EPYC).", "Together these used 36 vCPU-minutes."]}}